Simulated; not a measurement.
{"formula": "Sc6Fe", "space_group": "Pnma", "property": "electric field gradients and quadrupole couplings", "method": {"name": "r²SCAN", "program": "dft", "known_error": "In our tests on 74 crystals, none a known magnet or with a U, 83 quadrupole couplings lay typically 10% from the measured ones, but small ones can be far off, and in four salts with nearly degenerate d orbitals Fe's Mössbauer splittings were mostly 1.6 to 3 times too large."}, "notes": ["The gradients are for atoms at rest. Vzz is the tensor's principal value of largest size. A coupling is the size of eQVzz/h, for the isotope's tabulated quadrupole moment Q (Stone, IAEA, INDC(NDS)-0833, 2021). A site's number counts its element's sites in the structure's order.", "The gradients are those of the magnetic state, whose order, uneven filling of the orbitals or slight distortion can give a site a gradient or an asymmetry that the structure's symmetry forbids. Where it makes a site's atoms differ, the largest is given. An NQR line leaves out the hyperfine field of that order, which would split it.", "The remaining notes are on the crystal's structure and ground state.", "r²SCAN puts the magnetic metals Cr, Fe and Co too low in energy beside many of their compounds, so one that has been made can seem unstable, most of all where that element is among its competing phases.", "r²SCAN can give a metal moments that are too large, or that the real one lacks, and can choose the wrong order."], "caution": "Some of these results are doubtful; see the notes after them.", "values": {"sites": {"Sc1": {"Vzz_1e21_V_per_m2": 1.65, "asymmetry": 0.65, "Vzz_axis": "at 88° to its shortest bond (to Fe)", "isotope": "45Sc", "quadrupole_coupling_size_MHz": 8.77, "highest_NQR_line_MHz": 1.79}, "Sc2": {"Vzz_1e21_V_per_m2": 2.4, "asymmetry": 0.89, "Vzz_axis": "at 87° to its shortest bond (to Fe)", "isotope": "45Sc", "quadrupole_coupling_size_MHz": 12.8, "highest_NQR_line_MHz": 2.5}, "Sc3": {"Vzz_1e21_V_per_m2": -2.9, "asymmetry": 0.3, "Vzz_axis": "at 14° to its shortest bond (to Fe)", "isotope": "45Sc", "quadrupole_coupling_size_MHz": 15.4, "highest_NQR_line_MHz": 3.27}, "Sc4": {"Vzz_1e21_V_per_m2": -1.32, "asymmetry": 0.19, "Vzz_axis": "at 17° to its shortest bond (to Fe)", "isotope": "45Sc", "quadrupole_coupling_size_MHz": 7.05, "highest_NQR_line_MHz": 1.5}, "Fe": {"Vzz_1e21_V_per_m2": 0.98, "asymmetry": 0.81}}}, "structure": {"cell": {"a": 10.904, "b": 10.088, "c": 5.791}, "sites": [["Sc", "4c", 0.0063, 0.25, 0.2286], ["Sc", "4c", 0.2562, 0.25, 0.9345], ["Sc", "8d", 0.0015, 0.5751, 0.2578], ["Sc", "8d", 0.2427, 0.5742, 0.907], ["Fe", "4c", 0.1313, 0.25, 0.5813]], "relaxed_in": "r²SCAN", "starting_structure": "a calculated one from the Alexandria database"}, "ground_state": {"method": "r²SCAN", "program": "dft", "energy_above_hull_meV_per_atom": 106, "magnetic_order": "antiferromagnetic", "kind_of_order_is_decided_in_this_method": false}, "notes_on_the_results": {"notes": ["At Fe, a coarser mesh of k-points may change the gradient by up to a quarter, or by 0.04 × 10²¹ V/m² where it is small.", "Where the asymmetry is near 1, Vzz's sign and axis say little.", "The remaining notes are on the crystal's structure and ground state.", "The magnetic order is undecided, since the lowest states are too close to rank with confidence."]}, "run_times": {"this_property": ["r²SCAN single point with electric field gradients, 2 runs (28 atoms, spin-polarised): 5.0 min (90 k-points) and 11 min (168 k-points) on 16 vCPUs (Intel Xeon)."]}}